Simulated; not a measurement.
{"conductor": "NiSi (MnP type)", "space_group": "Pnma", "boundary": "(011) twin boundary", "disorientation_deg": 62, "guest": "Sn in place of Si", "series": ["The resistance that guests add to the (011) twin boundary of NiSi (MnP type)", "The resistance that Sn adds to conductors' grain boundaries"], "method": "Landauer transmission at zero bias between two semi-infinite perfect crystals, from plane-wave PAW DFT in our DFT code, in r²SCAN, PBEsol and LAK (the meta-GGA of Lebeda, Aschebrock and Kümmel), all on one structure. The junction's potential comes from a slab of 140 atoms, with about 15 Å or more of each crystal, k-points that span 38 Å or more, a Gaussian smearing of 0.1 eV and no search for lower electronic states. Each crystal's potential comes from a bulk run of its own. The plane waves fade out smoothly around 480 eV in r²SCAN, 360 eV in PBEsol and 570 eV in LAK. The conductance per area, G, is averaged over the electrons' energies at 300 K, with the atoms at rest, and is summed over 1,159 inequivalent k-points in r²SCAN, which the program refined. With G₁ and G₂ the perfect crystals' ballistic conductances, the specific resistance is 1/G − (1/G₁ + 1/G₂)/2, a formula that takes the arriving electrons' directions to be randomised. 1 fΩ m² is 10⁻¹⁵ Ω m². Those sizes and methods are of the cell with 3.01 guests per nm². The clean boundary has the same cutoffs, in its own repeat.", "structure_found_by": "The clean boundary is flat, ordered and at 0 K. 854 trials on interatomic potentials, ranked by the learned potential PET-MAD, proposed its forms, at the crystal's own composition. r²SCAN relaxed the best in a periodic bicrystal, whose boundaries are about 14 Å apart, and this is the lowest that ended soundly, or the simplest that ties with it. It was then set between two perfect crystals at r²SCAN's lattice, which were held at the offset of that bicrystal's grains, and r²SCAN relaxed the 20 Å between them again, in a slab with about 7 Å or more of each. At 1.51 guests per nm², a learned potential proposed the guest's sites, r²SCAN relaxed 2 of them, and the lowest sound one was taken. Each denser cell starts from that site in a smaller repeat, with no new search, so it needn't be the lowest form at its coverage, and whether it would form wasn't calculated. Every cell was relaxed as a bicrystal with guests at one of its two boundaries, whose grains could part and slide, and then between perfect crystals as the clean one was. The guests are an ordered array, and not a random one. The dilute guest had no moment over 0.1 μB, so no cell has spin.", "tests": "On 15 ordered grain boundaries in 11 conductors, 25 Å of each crystal in the slab changed the resistance by at most 0.5%. Relaxing a region about 10 Å thicker around each of those boundaries changed its resistance by at most 2%. As a second code, SIESTA with TBtrans repeated 200 of our smaller ordered boundaries in PBEsol, on the same structures and by the same formula. Of those, 95 had a guest, and 183 were drawn at random. It gave no result on 2 more. Our DFT code's whole resistance differed from SIESTA's by a median 1.3%, and by at most 20%. In seven null tests, in which the guest was the host's own atom in a shaken supercell, the resistance came within 1.5% of the clean boundary's, and our margin for a real change is twice that. Without the refined run, what the guests add in the main method moved by a median 0.2% of the clean boundary's resistance, and by at most 3%, in 51 cells of 19 cases. A null test at copper's coherent twin was then 3.6% off, so without that run the margin is 7% at a boundary that reflects under a tenth.", "lab_check": "We found no usable measurement of what a known amount of an impurity adds to a boundary's resistance. On elemental metals' clean boundaries this method missed its lab check, as in earlier studies, since real polycrystals resisted up to several times as much.", "the_dilute_site": {"about": "In r²SCAN, PBEsol and RPBE, on r²SCAN's structures, scaled to each method's lattice, at a fixed length and at 0 K. A negative energy favours the boundary over the guest's lowest such site in the bulk. In 20 tests, twice the area moved such an energy by about 0.04 eV on average (3 to 6% of the mean size), and by 0.2 eV at most. The lab check above isn't of these energies.", "sort": "in place of Si", "distance_from_the_boundary's_plane_A": 1.03, "segregation_energy_eV": {"r²SCAN": -0.15, "PBEsol": -0.12, "RPBE": -0.13}}, "by_coverage": [{"guests_per_nm2": 1.51, "guests'_spacing_along_their_rows_and_between_those_A": [8.3, 8.0], "doubts": ["Some of these results are doubtful; see the notes after them."], "results": {"r²SCAN": {"specific_resistance_fOhm_m2": 1.92, "conductance_per_fOhm_m2": 0.2702, "perfect_crystal's_ballistic_conductance_per_fOhm_m2": 0.563, "percent_of_channels_reflected": 52.0, "program's_estimate_of_the_k_sum's_error_in_the_conductance_percent": 0.7}, "PBEsol": {"specific_resistance_fOhm_m2": 1.86, "conductance_per_fOhm_m2": 0.2765, "perfect_crystal's_ballistic_conductance_per_fOhm_m2": 0.57, "percent_of_channels_reflected": 51.5, "program's_estimate_of_the_k_sum's_error_in_the_conductance_percent": 0.7}, "LAK": {"specific_resistance_fOhm_m2": 1.97, "conductance_per_fOhm_m2": 0.2661, "perfect_crystal's_ballistic_conductance_per_fOhm_m2": 0.559, "percent_of_channels_reflected": 52.4, "program's_estimate_of_the_k_sum's_error_in_the_conductance_percent": 0.7}}, "clean_boundary's_specific_resistance_fOhm_m2": {"r²SCAN": 1.84, "PBEsol": 1.78, "LAK": 1.89}, "added_resistance_fOhm_m2": {"r²SCAN": 0.09, "PBEsol": 0.08, "LAK": 0.08}, "added_as_percent_of_the_clean": {"r²SCAN": 5, "PBEsol": 5, "LAK": 4}, "agreement": "All 3 methods with a value have it raise the resistance, by 4% to 5%.", "in_r²SCAN": {"guest's_neighbours_within_1.25_times_its_shortest_bonds_A": {"Ni": [2.44, 2.48, 2.51, 2.52, 2.52, 2.53], "Si": [2.79, 2.82]}, "widening_over_the_clean_boundary_A": 0.14, "grains'_slide_from_the_start_A": 0.01, "largest_change_in_a_distance_under_3.5_A_from_the_start_A": 0.05, "guest's_Bader_charge_e": 0.6}, "notes_on_the_results": {"doubts": ["In r²SCAN and PBEsol and LAK this cell or the clean one lacks the second, refined self-consistent run, so their difference is less sure."]}}, {"guests_per_nm2": 3.01, "guests'_spacing_along_their_rows_and_between_those_A": [5.1, 6.5], "doubts": ["Some of these results are doubtful; see the notes after them."], "results": {"r²SCAN": {"specific_resistance_fOhm_m2": 2.06, "conductance_per_fOhm_m2": 0.2605, "perfect_crystal's_ballistic_conductance_per_fOhm_m2": 0.563, "percent_of_channels_reflected": 53.7, "program's_estimate_of_the_k_sum's_error_in_the_conductance_percent": 0.6}, "PBEsol": {"specific_resistance_fOhm_m2": 1.99, "conductance_per_fOhm_m2": 0.2669, "perfect_crystal's_ballistic_conductance_per_fOhm_m2": 0.57, "percent_of_channels_reflected": 53.2, "program's_estimate_of_the_k_sum's_error_in_the_conductance_percent": 0.6}, "LAK": {"specific_resistance_fOhm_m2": 2.12, "conductance_per_fOhm_m2": 0.2561, "perfect_crystal's_ballistic_conductance_per_fOhm_m2": 0.559, "percent_of_channels_reflected": 54.2, "program's_estimate_of_the_k_sum's_error_in_the_conductance_percent": 0.6}}, "clean_boundary's_specific_resistance_fOhm_m2": {"r²SCAN": 1.84, "PBEsol": 1.78, "LAK": 1.89}, "added_resistance_fOhm_m2": {"r²SCAN": 0.22, "PBEsol": 0.21, "LAK": 0.23}, "added_as_percent_of_the_clean": {"r²SCAN": 12, "PBEsol": 12, "LAK": 12}, "agreement": "All 3 methods with a value have it raise the resistance, by 12%.", "in_r²SCAN": {"guest's_neighbours_within_1.25_times_its_shortest_bonds_A": {"Ni": [2.46, 2.49, 2.52, 2.53, 2.54, 2.56], "Si": [2.83, 2.84]}, "widening_over_the_clean_boundary_A": 0.29, "grains'_slide_from_the_start_A": 0.1, "largest_change_in_a_distance_under_3.5_A_from_the_start_A": 0.24, "guest's_Bader_charge_e": 0.61}, "notes_on_the_results": {"doubts": ["In r²SCAN and PBEsol and LAK this cell or the clean one lacks the second, refined self-consistent run, so their difference is less sure."]}}], "the_boundary": {"about": "In r²SCAN, for the clean boundary in the periodic bicrystal. A bond joins unlike atoms within 2.94 Å. An atom is disturbed if its neighbours lie, as a root mean square, over a tenth of the shortest bond from their places in either grain.", "lattice_constants_A": [5.111, 3.345, 5.569], "energy_J_m2": 0.279, "excess_volume_A3_per_A2": 0.04, "repeat's_area_A2": 33.2, "the_boundary's_plane_is": "a glide plane", "disturbed_atoms_per_nm2": 12.0, "net_bonds_missing_per_nm2": 0.0, "shortest_distances_A": {"bicrystal": {"Ni–Ni": 2.6, "Ni–Si": 2.22, "Si–Si": 2.59}, "bulk": {"Ni–Ni": 2.64, "Ni–Si": 2.26, "Si–Si": 2.65}}}, "structure_at_3.01_guests_per_nm2": {"guest's_place_among_the_atoms_between_counted_from_0": 24, "repeat_in_the_plane_A": [[5.111, 0.0, 0.0], [0.0, 6.4961, 0.0]], "lower_crystal": {"fills_the_heights_below_A": 4.308, "vectors_A": [[5.111, 0.0, 0.0], [0.0, 6.4961, 0.0], [0.0, 1.7221, 2.8673]], "atoms_A": [["Ni", 3.873, 1.149, 8.433], ["Ni", 6.35, 4.397, 8.433], ["Ni", 8.905, 3.813, 8.784], ["Ni", 6.428, 0.565, 8.784], ["Si", 4.747, 4.039, 6.697], ["Si", 5.475, 2.513, 9.564], ["Si", 8.031, 0.922, 10.52], ["Si", 7.303, 2.448, 7.653]]}, "atoms_between_A": [["Si", 2.923, 3.949, 4.787], ["Si", 2.191, 0.705, 4.789], ["Ni", 3.871, 5.893, 5.571], ["Ni", 1.239, 2.656, 5.574], ["Ni", 3.795, 2.066, 5.907], ["Ni", 1.314, 5.307, 5.904], ["Si", 0.366, 0.766, 6.689], ["Si", 4.743, 4.007, 6.715], ["Si", 2.912, 5.658, 7.651], ["Si", 2.201, 2.413, 7.654], ["Ni", 3.879, 1.122, 8.419], ["Ni", 1.245, 4.337, 8.425], ["Ni", 1.332, 0.543, 8.765], ["Ni", 3.792, 3.771, 8.818], ["Si", 4.773, 5.736, 9.475], ["Si", 0.355, 2.457, 9.628], ["Si", 2.893, 0.851, 10.53], ["Si", 2.152, 4.057, 10.557], ["Ni", 1.197, 6.03, 11.237], ["Ni", 3.845, 2.75, 11.378], ["Ni", 3.823, 5.401, 11.452], ["Ni", 1.317, 2.224, 11.738], ["Si", 4.779, 0.838, 12.451], ["Si", 0.171, 4.087, 12.581], ["Sn", 2.298, 5.743, 13.453], ["Si", 2.986, 2.464, 13.595], ["Ni", 1.297, 3.697, 14.545], ["Ni", 4.003, 0.606, 14.585], ["Ni", 3.915, 4.297, 14.804], ["Ni", 1.399, 1.157, 14.83], ["Si", 0.429, 5.686, 15.594], ["Si", 4.827, 2.428, 15.632], ["Si", 2.297, 4.111, 16.553], ["Si", 2.969, 0.867, 16.581], ["Ni", 3.955, 5.41, 17.361], ["Ni", 1.317, 2.18, 17.372], ["Ni", 1.396, 6.0, 17.686], ["Ni", 3.875, 2.76, 17.714], ["Si", 4.826, 0.806, 18.474], ["Si", 0.453, 4.061, 18.483], ["Si", 2.985, 5.659, 19.432], ["Si", 2.279, 2.417, 19.447], ["Ni", 1.317, 0.47, 20.215], ["Ni", 3.956, 3.723, 20.217], ["Ni", 3.874, 1.044, 20.572], ["Ni", 1.399, 4.295, 20.583], ["Si", 0.437, 2.35, 21.348], ["Si", 4.832, 5.599, 21.348], ["Si", 2.27, 0.698, 22.302], ["Si", 3.005, 3.947, 22.305], ["Ni", 1.321, 5.247, 23.093], ["Ni", 3.952, 1.997, 23.094], ["Ni", 1.397, 2.585, 23.43], ["Ni", 3.876, 5.833, 23.431], ["Si", 4.827, 3.886, 24.214], ["Si", 0.447, 0.638, 24.214]], "upper_crystal": {"fills_the_heights_above_A": 24.693, "vectors_A": [[-5.111, 0.0, 0.0], [0.0, -6.4961, 0.0], [0.0, -1.7221, 2.8673]], "atoms_A": [["Ni", 6.43, 0.497, 20.217], ["Ni", 3.953, -2.751, 20.217], ["Ni", 1.398, -2.167, 20.568], ["Ni", 3.875, 1.081, 20.568], ["Si", 5.556, -2.393, 18.481], ["Si", 4.828, -0.867, 21.348], ["Si", 2.273, 0.724, 22.304], ["Si", 3.0, -0.802, 19.437]]}}, "run_times": ["r²SCAN relaxation between two leads, in our DFT code (96 atoms): 15 s on one H200.", "r²SCAN relaxation of a bicrystal and its third vector, in our DFT code, 4 runs (80 to 160 atoms): 22 to 301 s each on 32 vCPUs (AMD EPYC, Intel Xeon).", "r²SCAN relaxation between two leads, in our DFT code, 2 runs (96 to 192 atoms): 290 to 333 s each on 32 vCPUs (AMD EPYC, Intel Xeon).", "r²SCAN transmission in our DFT code, 2 runs (140 to 280 atoms): 137 to 378 s each on one H100.", "PBEsol transmission in our DFT code, 2 runs (140 to 280 atoms): 172 to 522 s each on one H100.", "LAK transmission in our DFT code, 3 runs (140 to 280 atoms): 76 to 411 s each on one H100.", "r²SCAN transmission in our DFT code (140 atoms): 1,315 s on 32 vCPUs (AMD EPYC).", "PBEsol transmission in our DFT code (140 atoms): 1,301 s on 32 vCPUs (AMD EPYC 9755)."]}